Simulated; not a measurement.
{"formula": "Ag3SnP7", "space_group": "P2_1/m", "property": "quasiparticle band gap", "method": {"name": "G₀W₀ from r²SCAN with the DFT code's correction for the incomplete basis, without phonons or spin–orbit coupling, but for the values that name the coupling", "program": "The DFT code, with the basis correction from", "known_error": "In our tests on 29 compounds of Ag, G₀W₀ from r²SCAN with the basis correction and the self-energy's diagonal alone missed 16 measured band gaps by 0.2 eV on average (by 7% in the median) and by 0.4 at worst, and was too wide in 4 and too narrow in 12. It lay from 0.27 eV below to 0.70 eV above the 13 measured optical gaps, which excitons can lower, and differed from them by 9% in the median. Spin–orbit coupling was included in those tests."}, "notes": ["For the gap with spin–orbit coupling, each band edge is moved as the coupling moves it in r²SCAN.", "Coordinates of k are in the reciprocal axes of the conventional cell."], "values": {"band_gap_eV": 1.06, "gap_type": "indirect", "valence_top_at": "near k = (0.53, 0, −0.38)", "conduction_bottom_at": "near k = (0.2, 0, 0.42)", "least_direct_gap_eV": 1.2, "least_direct_gap_at": "near k = (0.29, 0, 0.38)", "numerical_error_eV": 0.25, "quasiparticle_weight_at_valence_top": 0.76, "quasiparticle_weight_at_conduction_bottom": 0.78, "gap_between_the_same_states_in_r²SCAN_eV": 0.71, "gap_between_the_same_states_with_bare_exchange_eV": 5.7, "band_gap_with_spin_orbit_eV": 1.06, "least_direct_gap_with_spin_orbit_eV": 1.2}, "structure": {"cell": {"a": 6.387, "b": 11.139, "c": 6.539, "beta": 108.28}, "sites": [["Ag", "2e", 0.0745, 0.25, 0.3252], ["Ag", "4f", 0.3084, 0.6033, 0.684], ["Sn", "2e", 0.6922, 0.25, 0.9569], ["P", "2e", 0.2695, 0.25, 0.7257], ["P", "4f", 0.1664, 0.081, 0.8412], ["P", "4f", 0.1958, 0.5901, 0.2833], ["P", "4f", 0.2788, 0.0888, 0.195]], "relaxed_in": "r²SCAN", "starting_structure": "a measured one from the Crystallography Open Database"}, "ground_state": {"method": "r²SCAN", "program": "dft", "energy_above_hull_meV_per_atom": 0, "band_gap_eV": 0.71, "band_gap_with_spin_orbit_eV": 0.71, "magnetic_order": "none"}, "notes_on_the_results": {"notes": ["At their nearest, the two edges' k-points lie 0.27 Å⁻¹ apart.", "On 16 k-points, with the screening and the empty bands cut off at 100 eV, G₀W₀'s gap is an unconverged 0.89 eV between the final edge states. Extrapolating the mesh, from 8 and 16 points, changes that by 0.00 eV. The DFT code's own correction for the incomplete basis, taken from two further runs on that finer mesh, one without it and one with it and with the program's own choice of bands and screening cutoff, changes it by +0.17 eV. An edge lies between the mesh's points, where the correction is interpolated. The numerical error is about ±0.25 eV, mostly from the basis. The basis's share of that error isn't measured for this crystal, but is taken as 40% of the correction, and at least 0.25 eV.", "The compact d levels of Ag converge very slowly with the basis in GW, so where they form a band edge, the gap rests on the DFT code's correction for that basis, and may be off by a few tenths of an eV.", "Spin–orbit coupling changes r²SCAN's gap by under 0.02 eV.", "As is usual, this G₀W₀ takes only the self-energy's diagonal, and linearises the quasiparticle equation. The weights Z are from the runs without the basis correction.", "The DFT code gives the quasiparticle levels and their correction for the basis, and our own scripts extrapolate them in k-points and interpolate them onto a denser mesh of k-points."]}, "run_times": {"this_property": ["G₀W₀@r²SCAN quasiparticle energies with their ground state, 2 runs (22 atoms, 1,109 bands, 100 eV screening cutoff): 19 s (8 k-points) and 31 s (16 k-points) on 16 vCPUs (AMD EPYC).", "r²SCAN single point with band energies, 2 runs (22 atoms, 48 k-points): 5 s (bands at 5 k-points) and 16 s (bands at 8 k-points) on 16 vCPUs.", "G₀W₀@r²SCAN quasiparticle energies without the basis correction, with their ground state (22 atoms, 16 k-points, 1,109 bands, 100 eV screening cutoff): 8.7 min on 4 vCPUs (Intel Xeon).", "G₀W₀@r²SCAN quasiparticle energies with the basis correction, with their ground state (22 atoms, 16 k-points, 662 bands, 101 eV screening cutoff): 6.8 min on 4 vCPUs (Intel Xeon).", "r²SCAN+SOC single point with band energies (22 atoms, 40 k-points, with a search for the band edges over many further k-points): 21 s on 16 vCPUs (AMD EPYC).", "Together these used 87 vCPU-minutes."]}}